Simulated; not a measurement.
{"material": "TaC on 6H-SiC(000-1)", "family": "contacts to silicon carbide", "design": {"semiconductor": "6H-SiC", "face": "(000-1)", "contact": "TaC"}, "name": "TaC on 6H-SiC(000-1)", "semiconductor": "6H-SiC", "semiconductor_face": "(000-1)", "contact": "TaC", "contact_structure": "rock salt", "contact_space_group": "Fm-3m", "spin": "none, so any magnetic order is left out", "terminating_element": null, "segregated_element": null, "method": "Periodic cells of alternating semiconductor and contact, each with two interfaces and its own orientation of the contact, which takes the strain. The learned potential PET-MAD chose each cell's endings and arrangement. Our DFT code then relaxed all but the semiconductor's middle in r²SCAN (PAW, 480 eV). A barrier joins r²SCAN's Fermi level to the bulk's HSE06 band edges through the electrostatic potential in that middle, with spin–orbit coupling in the valence edge. It is the named face's, and the interface energy is the mean of that face's and the opposite one's. The interface energy is against the bulk semiconductor and the strained contact, whose strain energy is the learned potential's, at the chemical potentials given, which are in the middle of any range that is left free, and against the pure element for any added atoms. That with no reservoir has each cell at the potentials that favour it least, of those that the two crystals allow. A relaxation has settled once its forces are under 0.12 eV/Å and the next step promises under 0.03 eV, or once they are under 0.35 eV/Å and two steps have gained under 0.03 eV.", "check_against_measurements": {"summary": "This method failed its comparison with measurements on such contacts. Against 8 published barriers of cleanly laid or reacted contacts on bare 6H-SiC, it was 0.39 eV off (root mean square), and 0.18 eV too high on average. Seven more, on oxygen-covered 3C-SiC, were 0.71 eV too low. Over all 15, the difference between two contacts was 0.51 eV off, which is worse than the 0.41 eV of predicting none, and had the right sign in only 12 of 23 pairs that differ by 0.2 eV or more. Most compounds, and interface energies, are unchecked. The calculated gaps are 0.11 to 0.14 eV under the measured ones in Hara's thesis (Kyoto University). So these values are this method's, and aren't known to be a real contact's.", "properties": {}}, "notes": ["with one cell, the barrier is that of the arrangement found, and another search could give a different one", "on this polar face the barrier is rough, as the potential's slope in the semiconductor's middle is followed in a straight line to the face", "every interface is clean and at 0 K; the search lets the outer 3 to 4 Å of each crystal mix, which for a reactive metal can take up most or all of the contact, as that may be only 11 Å thick", "the search is short and can miss the lowest arrangement, and the barriers have no image lowering or band bending", "the k-mesh is shifted to leave out the zone's centre, so states at a band's very edge aren't sampled; a negative barrier means that the Fermi level lies in the band, and its size is rough", "VASP supplied the band edges' small steps from the k-mesh to the true extrema, and the spin–orbit shift", "the search could add or remove outer atoms, so the element that meets the contact needn't be the one that usually ends this face"], "electron_barrier_eV": 0.07, "hole_barrier_eV": 2.83, "hse06_band_gap_eV": 2.91, "interface_energy_J_per_m2": 1.89, "interface_energy_with_no_reservoir_J_per_m2": 2.58, "values_are": "means over the cells", "cells_without_a_result": 0, "barrier_standard_error_eV": 0.27, "barrier_standard_error_is": "from the 0.27 eV by which such a contact's cells usually scatter", "chemical_potentials_against_the_elements_eV": {"Si": -0.36, "C": -0.36, "Ta": -1.13}, "cells": [{"contact_face": "(111)", "contact_strains_percent": [-2.5, -2.5], "area_angstrom2": 24.6, "formula": "C39Si27Ta18", "electron_barrier_eV": 0.07, "hole_barrier_eV": 2.83, "interface_energy_J_per_m2": 1.89, "rough_electron_barrier_at_the_opposite_face_eV": 0.11, "k_mesh": [6, 6, 1], "largest_force_eV_per_angstrom": 0.11, "relaxation_settled": true, "thickest_mixed_layer_angstrom": 0.0, "contact_atoms": 33, "contact_atoms_over_3.6_angstrom_from_the_semiconductors": 27, "structure_from_the_learned_potential": {"lattice_angstrom": [[4.615, 2.664, 0.0], [-4.615, 2.664, 0.0], [1.543, 0.88, 37.164]], "species": ["Ta", "Ta", "Ta", "C", "C", "C", "Ta", "Ta", "Ta", "Si", "Si", "Si", "C", "C", "C", "Si", "Si", "Si", "C", "C", "C", "Si", "Si", "Si", "C", "C", "C", "Si", "Si", "Si", "C", "C", "C", "Si", "Si", "Si", "C", "C", "C", "Si", "Si", "Si", "C", "C", "C", "Si", "Si", "Si", "C", "C", "C", "Si", "Si", "Si", "C", "C", "C", "Si", "Si", "Si", "Ta", "Ta", "Ta", "C", "C", "C", "Ta", "Ta", "Ta", "C", "C", "C", "Ta", "Ta", "Ta", "C", "C", "C", "Ta", "Ta", "Ta", "C", "C", "C"], "cartesian_positions_angstrom": [[-1.534, 4.448, -14.98], [-3.072, 1.783, -14.98], [0.005, 1.783, -14.98], [-4.613, 2.67, -13.667], [1.54, 2.67, -13.667], [-1.537, 2.67, -13.667], [-1.539, 0.895, -12.421], [-0.001, 3.559, -12.421], [1.537, 0.895, -12.421], [-1.54, 4.442, -10.36], [-0.001, 1.778, -10.36], [1.537, 4.442, -10.36], [3.075, 3.554, -9.766], [1.537, 0.89, -9.766], [-0.001, 3.554, -9.766], [3.076, 3.555, -7.857], [-3.077, 3.555, -7.857], [-0.0, 3.555, -7.857], [-0.0, 5.331, -7.26], [-1.538, 2.667, -7.26], [1.538, 2.667, -7.26], [-1.537, 2.665, -5.344], [0.001, 0.001, -5.344], [1.54, 2.665, -5.344], [1.539, 0.889, -4.73], [-1.537, 0.889, -4.73], [0.001, 3.553, -4.73], [1.538, 0.888, -2.831], [-1.538, 0.888, -2.831], [0.0, 3.553, -2.831], [0.0, 1.776, -2.204], [1.538, 4.441, -2.204], [-1.538, 4.441, -2.204], [0.0, 1.776, -0.317], [1.538, 4.441, -0.317], [-1.538, 4.441, -0.317], [-1.538, 2.664, 0.307], [0.0, 0.0, 0.307], [1.538, 2.664, 0.307], [-1.538, 2.664, 2.2], [0.0, 0.0, 2.2], [1.538, 2.664, 2.2], [0.0, 1.776, 2.831], [1.538, 4.441, 2.831], [-1.538, 4.441, 2.831], [0.001, 1.775, 4.711], [1.539, 4.44, 4.711], [-1.537, 4.44, 4.711], [1.54, 0.887, 5.351], [-1.538, 0.887, 5.351], [0.001, 3.551, 5.351], [-1.538, 0.885, 7.228], [-0.0, 3.549, 7.228], [1.538, 0.885, 7.227], [-0.0, -0.004, 7.865], [-1.538, 2.661, 7.865], [1.538, 2.661, 7.865], [0.003, 0.0, 9.731], [-1.535, 2.665, 9.731], [1.541, 2.665, 9.731], [-3.07, 3.553, 11.664], [0.007, 3.553, 11.664], [-1.532, 0.888, 11.664], [-1.531, 4.437, 12.914], [-3.069, 1.773, 12.914], [0.007, 1.773, 12.914], [1.548, 2.66, 14.23], [-1.529, 2.66, 14.23], [-4.606, 2.66, 14.23], [-3.069, 3.548, 15.554], [-1.531, 0.884, 15.554], [0.008, 3.548, 15.554], [-3.068, 1.773, 16.896], [-1.53, 4.438, 16.896], [0.008, 1.773, 16.896], [1.546, 2.661, 18.206], [-1.531, 2.661, 18.206], [-4.608, 2.661, 18.206], [-3.068, 3.549, 19.512], [-1.53, 0.884, 19.512], [0.008, 3.549, 19.512], [-3.069, 1.773, 20.858], [-1.53, 4.438, 20.858], [0.008, 1.773, 20.858]]}, "structure_relaxed_in_r2scan": {"lattice_angstrom": [[4.615, 2.664, 0.0], [-4.615, 2.664, 0.0], [1.542, 0.881, 37.188]], "species": ["Ta", "Ta", "Ta", "C", "C", "C", "Ta", "Ta", "Ta", "Si", "Si", "Si", "C", "C", "C", "Si", "Si", "Si", "C", "C", "C", "Si", "Si", "Si", "C", "C", "C", "Si", "Si", "Si", "C", "C", "C", "Si", "Si", "Si", "C", "C", "C", "Si", "Si", "Si", "C", "C", "C", "Si", "Si", "Si", "C", "C", "C", "Si", "Si", "Si", "C", "C", "C", "Si", "Si", "Si", "Ta", "Ta", "Ta", "C", "C", "C", "Ta", "Ta", "Ta", "C", "C", "C", "Ta", "Ta", "Ta", "C", "C", "C", "Ta", "Ta", "Ta", "C", "C", "C"], "cartesian_positions_angstrom": [[-1.538, 4.441, -15.089], [-3.076, 1.777, -15.089], [0.0, 1.777, -15.089], [-4.615, 2.664, -13.747], [1.538, 2.664, -13.747], [-1.538, 2.664, -13.747], [-1.538, 0.882, -12.478], [-0.0, 3.547, -12.478], [1.538, 0.882, -12.478], [-1.538, 4.443, -10.392], [0.0, 1.779, -10.392], [1.538, 4.443, -10.392], [3.077, 3.554, -9.743], [1.539, 0.89, -9.743], [0.0, 3.554, -9.743], [3.076, 3.554, -7.865], [-3.076, 3.554, -7.865], [0.0, 3.554, -7.865], [-0.0, 5.33, -7.242], [-1.538, 2.666, -7.242], [1.538, 2.665, -7.242], [-1.539, 2.665, -5.349], [-0.0, 0.0, -5.349], [1.538, 2.665, -5.349], [1.538, 0.889, -4.717], [-1.538, 0.889, -4.717], [-0.0, 3.553, -4.717], [1.538, 0.888, -2.831], [-1.538, 0.888, -2.831], [0.0, 3.553, -2.831], [0.0, 1.776, -2.204], [1.538, 4.441, -2.204], [-1.538, 4.441, -2.204], [0.0, 1.776, -0.317], [1.538, 4.441, -0.317], [-1.538, 4.441, -0.317], [-1.538, 2.664, 0.307], [0.0, 0.0, 0.307], [1.538, 2.664, 0.307], [-1.538, 2.664, 2.2], [0.0, 0.0, 2.2], [1.538, 2.664, 2.2], [0.0, 1.776, 2.831], [1.538, 4.441, 2.831], [-1.538, 4.441, 2.831], [0.002, 1.776, 4.72], [1.539, 4.441, 4.72], [-1.537, 4.442, 4.72], [1.54, 0.889, 5.348], [-1.537, 0.889, 5.348], [0.001, 3.553, 5.348], [-1.536, 0.888, 7.237], [0.001, 3.552, 7.237], [1.54, 0.888, 7.237], [0.002, -0.001, 7.853], [-1.537, 2.664, 7.853], [1.54, 2.664, 7.853], [0.003, 0.002, 9.736], [-1.536, 2.667, 9.736], [1.541, 2.667, 9.736], [-3.073, 3.55, 11.633], [0.004, 3.55, 11.633], [-1.535, 0.886, 11.633], [-1.535, 4.438, 12.9], [-3.073, 1.773, 12.9], [0.004, 1.773, 12.9], [1.542, 2.665, 14.242], [-1.534, 2.665, 14.242], [-4.611, 2.665, 14.242], [-3.073, 3.55, 15.534], [-1.534, 0.886, 15.534], [0.004, 3.55, 15.534], [-3.073, 1.778, 16.837], [-1.534, 4.442, 16.837], [0.004, 1.778, 16.837], [1.543, 2.661, 18.165], [-1.534, 2.661, 18.165], [-4.611, 2.661, 18.165], [-3.072, 3.546, 19.488], [-1.534, 0.881, 19.488], [0.004, 3.546, 19.488], [-3.072, 1.77, 20.809], [-1.534, 4.434, 20.809], [0.004, 1.77, 20.809]]}}], "notes_on_the_results": {"notes": ["the search could add or remove atoms at the chemical potentials given, as if from a reservoir, and the interface energy includes what that gained; had the two crystals been their only source, with pure elements left over, the same cells would give 2.58 J/m², or less if those elements reacted in turn"]}, "run_times": ["structure search with the learned potential PET-MAD, 2 runs (84 to 196 atoms): 547 to 1,006 s each on 16 vCPUs (AMD EPYC).", "r²SCAN relaxation in our DFT code (84 atoms): 308 s on 16 vCPUs (Intel Xeon).", "r²SCAN single point in our DFT code (84 atoms): 261 s on 16 vCPUs (Intel Xeon)."]}